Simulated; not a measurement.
{"formula": "Zr2Nb2Rh", "space_group": "I4/mmm", "property": "relaxed structure and formation energy", "method": {"name": "r²SCAN", "program": "dft", "known_error": "On alloys and other crystals with few anions or none in our tests, it missed measured formation enthalpies by 0.05 eV per atom and volumes by 1.5% on average. Its competing phases and elements may have used one too. Put on one zero, their energies agreed within 0.13 meV per atom in nine of ten, but about one magnetic run in fifty ended in another state."}, "notes": ["A learned potential took the relaxation's first steps, and DFT finished it. No distortion of lower symmetry was looked for, except any that an order of spins or orbitals brings, so the crystal may be unstable against one.", "The hull is built from a list of measured and predicted phases of these elements, in the same method. Most of those were relaxed by a learned potential and then loosely by DFT, which in a few left the potential's cell as it was.", "In our tests the cohesive energies of 22 transition metals missed by 0.4 eV per atom on average, and a compound carries its elements' errors in proportion.", "The states at the Fermi level are averaged over about 0.1 eV.", "The formation energy is relative to ω-Zr (lower in r²SCAN than its usual form), bcc Nb and fcc Rh.", "Our list of phases has no other structure of this formula, so none was compared."], "values": {"formation_energy_eV_per_atom": -0.363, "energy_above_hull_meV_per_atom": 0, "cohesive_energy_eV_per_atom": 6.3, "band_gap_eV": 0.0, "states_at_fermi_level_per_eV_per_atom": 0.97, "unenhanced_sommerfeld_coefficient_mJ_per_K2_per_mol_of_atoms": 2.29, "density_g_per_cm3": 8.38, "volume_Å3_per_atom": 18.67, "magnetic_order": "none", "dimensions_of_bonding": 3, "is_polar": false, "nearest_neighbours_Å": {"Nb–Nb": 2.79, "Zr–Rh": 2.86}, "neighbours": {"Zr": "4 Rh at 2.86 Å, 5 Nb (4 at 2.98 and 1 at 3.32 Å) and 5 Zr (1 at 3.25 and 4 at 3.34 Å)", "Nb": "8 Nb (4 at 2.79 and 4 at 3.34 Å) and 5 Zr (4 at 2.98 and 1 at 3.32 Å)", "Rh": "8 Zr at 2.86 Å and 4 Rh at 3.34 Å"}, "shortest_distances_of_other_pairs_Å": {"Nb–Rh": 3.45}, "lowest_mixture_of_other_formulas": [{"formula": "Zr2Rh", "space_group": "I4/mmm", "share_of_atoms": 0.6, "formation_energy_eV_per_atom": -0.591, "structure_is_by_analogy": true}, {"formula": "Nb", "share_of_atoms": 0.4}], "energy_above_that_mixture_meV_per_atom": -9}, "structure": {"cell": {"a": 3.336, "c": 16.777}, "sites": [["Zr", "4e", 0, 0, 0.4032], ["Nb", "4e", 0, 0, 0.2054], ["Rh", "2a", 0, 0, 0]], "relaxed_in": "r²SCAN", "before_relaxation": {"source": "a calculated one from the Alexandria database", "space_group": "I4/mmm", "cell": {"a": 3.358, "c": 16.793}, "sites": [["Zr", "4e", 0, 0, 0.4029], ["Nb", "4e", 0, 0, 0.2052], ["Rh", "2a", 0, 0, 0]]}}, "notes_on_the_results": {"notes": ["The Zr₂Rh in the mixture lies 7 meV per atom below a measured form, which is in space group I4/mcm (COD 1524522).", "The relaxed crystal is itself among the listed phases, one from Alexandria.", "No lower state came from starting with parallel or opposed spins."]}, "run_times": {"relaxation_and_ground_state": ["The learned potential PET-MAD, first guess at the structure, which DFT may not use (5 atoms): 12 s on 4 vCPUs (Intel Xeon).", "r²SCAN single point, 16 runs: from 6 s (5 atoms, 512 k-points, light settings) to 42 s (10 atoms, 256 k-points, spin-polarised, light settings) on 4 vCPUs (AMD EPYC), summing to 3.9 min.", "r²SCAN single point (10 atoms, 288 k-points, spin-polarised, light settings): 13 s on 16 vCPUs (AMD EPYC).", "r²SCAN relaxation (5 atoms, 512 k-points, 6 steps): 16 s on 4 vCPUs (AMD EPYC).", "r²SCAN single point with band energies (5 atoms, 576 k-points, bands at 218 k-points): 11 s on 4 vCPUs (AMD EPYC).", "Together these used 21 vCPU-minutes."]}}